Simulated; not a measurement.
{"formula": "Ho3InS6", "space_group": "Pnnm", "property": "effective masses", "method": {"name": "r²SCAN without spin–orbit coupling or phonons, as the bare bands' conductivity masses, averaged over each edge's carriers at 300 K", "program": "Our DFT code and BoltzTraP2 26.3.1", "known_error": "We have no test with 4f electrons in the core, and in our tests against HSE06 with spin–orbit coupling, r²SCAN's mean masses were 8% off for the electrons of 12 semiconductors and 13% off for the holes of nine, which were mostly too light."}, "notes": ["A carrier's mass is the harmonic mean over directions.", "The distance to the next band is the least at one k-point, among the states within 0.1 eV of the edge.", "Spin–orbit coupling on its heavy atoms can change the masses markedly.", "Real 4f levels, which are left out, can lie within the gap, and then take the place of a band edge.", "The remaining notes are on the crystal's structure and ground state.", "Ho is calculated as trivalent, with its 4f electrons held in the core, so their moment and levels are left out. Its PAW file is pslibrary's, regenerated with an added f projector that was set by agreement with VASP.", "The gap in r²SCAN is typically 20 to 30% too narrow, by our tests."], "values": {"electron_mass_mₑ": 0.55, "electron_masses_by_direction_mₑ": {"along c": 0.32, "along a": 0.6, "along b": 1.6}, "electron_density_of_states_mass_mₑ": 0.66, "effective_density_of_conduction_states_at_300_K_per_cm3": 1.4e+19, "conduction_bottom_at": "Γ", "distance_to_the_next_conduction_band_eV": 0.0, "hole_mass_mₑ": 1.2, "hole_masses_by_direction_mₑ": {"along b": 1.1, "along c": 1.2, "along a": 1.5}, "hole_density_of_states_mass_mₑ": 1.3, "effective_density_of_valence_states_at_300_K_per_cm3": 3.5e+19, "valence_top_at": "Γ", "distance_to_the_next_valence_band_eV": 0.0}, "structure": {"cell": {"a": 13.423, "b": 16.407, "c": 3.82}, "sites": [["Ho", "4g", 0.2491, 0.1073, 0], ["Ho", "4g", 0.3103, 0.854, 0], ["Ho", "4g", 0.4612, 0.2754, 0], ["In", "2a", 0, 0, 0], ["In", "2c", 0, 0.5, 0], ["S", "4g", 0.1116, 0.8817, 0], ["S", "4g", 0.1127, 0.254, 0], ["S", "4g", 0.1821, 0.7129, 0], ["S", "4g", 0.1928, 0.4792, 0], ["S", "4g", 0.4034, 0.5871, 0], ["S", "4g", 0.4802, 0.1052, 0]], "relaxed_in": "r²SCAN", "starting_structure": "a calculated one from the Materials Project"}, "ground_state": {"method": "r²SCAN", "program": "our DFT code", "energy_above_hull_meV_per_atom": 14, "magnetic_order_without_4f_moments": "none"}, "notes_on_the_results": {"notes": ["The remaining notes are on the crystal's structure and ground state.", "The crystal's relaxation began in space group P2_12_12 with 40 atoms in the primitive cell, and ended within 0.03 Å of the higher symmetry of space group Pnnm."]}, "run_times": {"this_property": ["Our DFT code, r²SCAN single point with band energies, 6 runs (40 atoms, 12 k-points): from 30 s (bands at 22 k-points) to 3.8 min (bands at 320 k-points) on 16 vCPUs (AMD EPYC), summing to 12 min.", "BoltzTraP2, band interpolation and Boltzmann transport (40 atoms, 11 bands, 439 irreducible k-points): 12 s on 4 vCPUs (AMD EPYC).", "Together these used 3.3 vCPU-hours."]}}